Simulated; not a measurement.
{"formula": "NiRhNbO6", "space_group": "P4_2nm", "property": "relaxed structure and formation energy", "method": {"name": "r²SCAN+U (U = 2.4 eV on Ni)", "program": "dft", "known_error": "On oxides and halides with a U in our tests, it missed measured formation enthalpies by 0.03 eV per atom and volumes by 1% on average. Its competing phases and elements may have used any of our builds. Put on one zero, their energies agreed within 0.13 meV per atom in nine of ten, but about one magnetic run in fifty ended in another state."}, "notes": ["A learned potential took the relaxation's first steps, and DFT finished it. No distortion of lower symmetry was looked for, except any that an order of spins or orbitals brings, so the crystal may be unstable against one.", "The hull is built from a list of measured and predicted phases of these elements, in the same method. Most of those were relaxed by a learned potential and then loosely by DFT, which in a few left the potential's cell as it was.", "The energies of the metals with a U, and of O₂, F₂ and Cl₂, each have a shift that is fitted to measured formation enthalpies.", "A label such as O1 counts that element's sites, in the structure's order.", "Our list of phases has no other structure of this formula, so none was compared.", "Its gap is called direct or indirect in the zone of the magnetic cell, which is twice as large as the crystal's primitive cell and folds its bands.", "The calculation leaves out spin–orbit coupling, which is strong on Rh, and can change or remove the moments, and with them the order and any gap.", "r²SCAN+U can choose the wrong magnetic order, or give one to a crystal that really has none."], "caution": "Some of these results are doubtful; see the notes after them.", "structure": {"cell": {"a": 4.615, "c": 9.117}, "sites": [["Ni", "2a", 0, 0, 0], ["Rh", "2a", 0, 0, 0.3346], ["Nb", "2a", 0, 0, 0.6653], ["O", "4c", 0.1947, 0.1947, 0.5015], ["O", "4c", 0.1969, 0.1969, 0.1721], ["O", "4c", 0.2075, 0.2075, 0.8285]], "relaxed_in": "r²SCAN+U (U = 2.4 eV on Ni)", "before_relaxation": {"source": "a calculated one from the Alexandria database", "space_group": "P4_2nm", "cell": {"a": 4.711, "c": 9.188}, "sites": [["Ni", "2a", 0, 0, 0], ["Rh", "2a", 0, 0, 0.3339], ["Nb", "2a", 0, 0, 0.6703], ["O", "4c", 0.1928, 0.1928, 0.5007], ["O", "4c", 0.1961, 0.1961, 0.1725], ["O", "4c", 0.206, 0.206, 0.8268]]}}, "values": {"formation_energy_eV_per_atom": -1.727, "energy_above_hull_meV_per_atom": 89, "band_gap_eV": 0.31, "gap_is_direct": false, "least_direct_gap_eV": 0.39, "density_g_per_cm3": 6.0, "volume_Å3_per_atom": 10.79, "magnetic_order": "antiferromagnetic", "kind_of_order_is_decided_in_this_method": true, "net_moment_μB_per_formula_unit": 0.0, "dimensions_of_bonding": 3, "is_polar": true, "nearest_neighbours_Å": {"Rh–O": 1.91, "Nb–O": 1.96, "Ni–O": 1.99}, "neighbours": {"Ni": "6 O (2 at 1.99, 2 at 2.03 and 2 at 2.07 Å) [NiO₆ octahedron, angles 79 to 100°]", "Rh": "6 O (2 at 1.91, 2 at 1.96 and 2 at 1.98 Å) [RhO₆ octahedron, angles 80 to 99°]", "Nb": "6 O (2 at 1.96, 2 at 1.98 and 2 at 2.01 Å) [NbO₆ octahedron, angles 81 to 97°]", "O1": "1 Nb at 1.96 Å, 1 Rh at 1.98 Å and 1 Ni at 1.99 Å", "O2": "1 Rh at 1.96 Å, 1 Nb at 1.98 Å and 1 Ni at 2.03 Å", "O3": "1 Rh at 1.91 Å, 1 Nb at 2.01 Å and 1 Ni at 2.07 Å"}, "shortest_distances_of_other_pairs_Å": {"Rh–Nb": 3.01, "Ni–Rh": 3.05, "Ni–Nb": 3.05}, "lowest_mixture_of_other_formulas": [{"formula": "NiNb2O6", "space_group": "Pbcn", "share_of_atoms": 0.5, "formation_energy_eV_per_atom": -2.65, "structure_is_from": "the Materials Project"}, {"formula": "RhO2", "space_group": "P4_2/mnm", "share_of_atoms": 0.333, "formation_energy_eV_per_atom": -1.055, "structure_is_from": "the Materials Project"}, {"formula": "Ni7O8", "space_group": "Fm-3m", "share_of_atoms": 0.119, "formation_energy_eV_per_atom": -1.166, "structure_is_from": "our own calculations"}, {"formula": "O2", "share_of_atoms": 0.048}], "energy_above_that_mixture_meV_per_atom": 89}, "notes_on_the_results": {"notes": ["Through its 6 O, Ni shares edges with 1 Rh and 1 Nb, and corners with 4 Rh and 4 Nb. Through its 6 O, Rh shares edges with 1 Ni and 1 Nb, and corners with 4 Ni and 4 Nb. Through its 6 O, Nb shares edges with 1 Ni and 1 Rh, and corners with 4 Ni and 4 Rh.", "The formation energy is relative to Ni's fitted energy, fcc Rh, bcc Nb and O₂'s fitted energy.", "Occupations of the d shells' natural orbitals, out of 1 for each spin, with U = 2.4 eV on Ni: Ni, majority 0.99 × 3, 0.97, 0.96 and minority 0.99 × 2, 0.98, 0.17, 0.16.", "The electrons with a U may settle in several states, and this is the lowest that a search found in this cell.", "The crystal has moments on Rh, which has no U, and in our tests on such compounds the gap in r²SCAN+U was typically a third of HSE06's."]}, "run_times": {"relaxation_and_ground_state": ["The learned potential PET-OMat, first guess at the structure, which DFT may not use (18 atoms): 9 s on 4 vCPUs (AMD EPYC).", "r²SCAN+U single point, 8 runs: from 17 s (18 atoms, 150 k-points, light settings) to 42 s (18 atoms, 144 k-points, spin-polarised, light settings) on 4 vCPUs (AMD EPYC), summing to 3.6 min.", "r²SCAN+U single point, 16 runs (spin-polarised): from 13 s (18 atoms, 150 k-points, light settings) to 55 s (36 atoms, 72 k-points, light settings) on 16 vCPUs (AMD EPYC), summing to 8.1 min.", "r²SCAN+U search for the lowest filling of the orbitals, 2 runs (spin-polarised, light settings): 22 s (36 atoms, 9 k-points) and 56 s (18 atoms, 18 k-points) on 4 vCPUs (AMD EPYC).", "r²SCAN+U relaxation, 5 runs: from 23 s (18 atoms, 192 k-points, 8 steps) to 47 s (36 atoms, 75 k-points, spin-polarised, 8 steps) on 16 vCPUs (AMD EPYC), summing to 2.9 min.", "r²SCAN+U single point with band energies, 3 runs (36 atoms, 100 k-points, spin-polarised): from 55 s (bands at 15 k-points) to 63 s (bands at 39 k-points) on 16 vCPUs (AMD EPYC), summing to 3.0 min.", "Together these used 4.1 vCPU-hours."]}}